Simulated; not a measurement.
{"step": "Hf(NH3)CpCl* → Hf(HCl)(NH2)(Cp)*", "abbreviations": {"Cp": "cyclopentadienyl, C5H5"}, "face": "HfN(100)", "about": "Part of a network of reactions for the thermal atomic layer deposition of HfN on itself. The slab was cut from the crystal at rev-vdW-DF2's lattice (a = 4.529 Å), and is 6.9 Å thick, with its lowest 50% of atoms held and Hf and N outermost. In rev-vdW-DF2 it had the lowest surface energy of 6 endings with the film's own formula, of 6 low-index faces that aren't polar, each in its smallest cell. In rev-vdW-DF2's tests of this slab with Cl, CO and an adatom, a finer k-mesh than the energies' moved an energy of adsorption by up to 0.02 eV (1.1%), a wider cell (where the site was the same) by 0.01 eV (0.6%), and more held layers by 0.07 eV (3.0%), where the percentages are of those energies' mean size. Its low work function can bring the program's warning of density in the vacuum, but 7.5 Å more vacuum moved the energies of NH₃, NH₂ and Br by at most 0.001 eV (0.1% of their binding). Vibrations are taken on a rigid slab, so by the reduced mass the stretch of a bond to one of its N, other than H's, can be a quarter or more too low.", "method": "Plane-wave PAW DFT in our DFT code. rev-vdW-DF2 made the structures and vibrations, from starts that learned potentials proposed, and r²SCAN+rVV10, optB88-vdW and RPBE are single points on those structures. optB88-vdW is close kin to rev-vdW-DF2, so their agreement shows little, and RPBE has no dispersion, so it binds large fragments too weakly. A star marks what is adsorbed. Each fragment is alone in its cell on a clean face, where a film that grows is crowded and rough. Energies are electronic, with no zero-point energy unless they say so. The slab is Hf40N40, with its lowest 40 atoms held, in a cell of 1.03 nm² by 25 Å, with a dipole correction. Its k-mesh is 2×2 shifted for structures and 3×3 for energies, which are extrapolated from a Gaussian smearing of 0.2 eV. Each energy had a search for lower electronic states. rev-vdW-DF2's also tested for a magnet, and the other methods have spin only where it found one. Wavenumbers are with the slab held still, so by the reduced mass the stretch of a bond to one of its atoms is too low, by up to about half where that atom is much the lighter. Reactants and products are each at their lowest found, and apart, from runs that aren't among those timed here. Atoms count as bonded within 1.22 times the sum of their covalent radii plus 0.1 Å, and hollows of different stacking aren't told apart.", "search": "The learned potential PET-MAD began 36 scans and 80 guesses with the bonds half made, and refined the lowest, which it also tried at 24 other places. Another learned potential climbed from 32 copies of the lowest tops. DFT tried 2 of the lowest paths, and a lower one may exist. Moves between sites and conformers are taken to be faster than the step. One calculator jumped between all these structures, which is the likely cause of any warning on its trajectory's energy.", "known_errors": ["Against 15 barriers of small molecules on Ru, Rh, Ir and NiAl, derived from measurements (three are those of functionals that match molecular beams, one of them RPBE), the mean absolute error was 0.41 eV (46% of the mean size) in rev-vdW-DF2, 0.50 (55%) in r²SCAN+rVV10, 0.35 (39%) in optB88-vdW and 0.16 (18%) in RPBE. On average rev-vdW-DF2 put the 7 from the gas 0.56 eV (77%) too low, the 5 splittings on the surface 0.29 eV (31%) too low and the 3 recombinations 0.28 eV (22%) too high. In rev-vdW-DF2, 29 differences between them of over 0.2 eV (0.87 on average) were 58% off, and 86% had the right sign. So rev-vdW-DF2 missed our pass mark (0.2 eV and 25%, with differences under 50% off and 85% right in sign). RPBE met it. Trends between faces are barely tested. No measured case had a halogen, a precursor or a large ligand, or was on Mo or a silicide.", "In all 26 whole reactions that were checked against tabulated enthalpies (of metal halides, carbonyls and RuO₄), all four methods put the way from the gaseous precursor to the film too far uphill, by a mean 1.6 to 1.9 eV a molecule (47% to 57% of the mean size). Their spread doesn't show this error, and how it's shared among the steps is unknown.", "A random 162 steps were searched again on PET-MAD alone, about three times as hard and from another seed. In rev-vdW-DF2 its top was over 0.1 eV lower (about 14% of a typical barrier) in 24, and that much higher in 11. Only 10 of the lower ones were converged saddles that lead to the products, and those were at most 0.5 eV lower.", "As a test of the program alone, VASP made r²SCAN+rVV10 single points on the same structures for 1099 steps of smaller fragments without spin. Its barriers differed from our DFT code's by a mean 0.004 eV (0.6% of their mean size), and by at most 0.03."], "outcome": "On the lowest proposed path DFT couldn't converge this step's saddle, so the barrier is only an estimate, which may be too high or too low. The top is no stationary point: DFT relaxed it with its reacting coordinates held where PET-MAD's path was highest, and with springs on any other bond within the adsorbate that was about to part. Its distances from the slab were held too, as a first relaxation slid away from that point or was otherwise unsound. ", "in_rev-vdW-DF2": {"apart": {"Hf(NH3)CpCl*": "Hf to 4 Hf and 1 N; C to 1 Hf; H to 1 Hf; Cl to 1 Hf"}, "at_the_top": {"bonds_to_the_slab_Å": {"Hf1–N(s)": [2.17], "Hf1–Hf(s)": [3.07, 3.16, 3.2, 3.32], "C4–Hf(s)": [2.58], "C6–Hf(s)": [2.76], "N13–Hf(s)": [2.3]}, "own_bonds_Å": {"Hf1–C2": 2.4, "Hf1–C4": 2.29, "C2–C4": 1.48, "Hf1–C6": 2.31, "C4–C6": 1.51, "Hf1–C8": 2.52, "C6–C8": 1.46, "Hf1–C10": 2.59, "C2–C10": 1.42, "C8–C10": 1.4, "Hf1–Cl12": 2.87, "Hf1–N13": 2.24, "Cl12–H15": 1.3}, "bader_charge_e": -0.35, "bader_charges_e": {"Hf1": 1.58, "C2": -0.23, "C4": -0.42, "C6": -0.38, "C8": -0.14, "C10": -0.1, "Cl12": -0.34, "N13": -1.31}, "work_function_eV": {"clean": 2.87, "with_it": 2.84}, "d_band_centre_of_the_bonded_atoms_when_clean_eV": 1.44, "largest_move_of_a_slab_atom_Å": 0.13, "wavenumbers_cm-1": "414i 125i 45 60 67 72 78 109 142 153 156 178 226 258 316 371 424 479 527 550 615 636 656 699 704 757 806 826 867 887 944 1012 1037 1067 1140 1181 1292 1365 1420 1470 2557 2852 2885 3104 3119 3139 3271 3385"}}, "notes": ["Hf(HCl)(NH2)(Cp)* has no energy, as it relaxed to Hf(NH2)CpCl* + H*."], "run_times": ["a search for a fragment's poses with the learned potential PET-MAD (96 atoms): 1,238 s on 16 vCPUs (Intel Xeon).", "a search for a step's saddles with the learned potential PET-MAD (96 atoms): 4,020 s on 16 vCPUs (AMD EPYC).", "rev-vdW-DF2 search for a saddle and its ends in our DFT code, with the learned potential PET-MAD choosing the steps (96 atoms): 2,406 s on 16 vCPUs (AMD EPYC).", "rev-vdW-DF2 relaxation of a slab in our DFT code (80 atoms): 41 s on 16 vCPUs (AMD EPYC).", "rev-vdW-DF2 single point on a slab in our DFT code, with a search for lower electronic states, 3 runs (80 to 96 atoms): 50 to 641 s each on 16 vCPUs (AMD EPYC, Intel Xeon).", "r²SCAN+rVV10 single point on a slab in our DFT code, with a search for lower electronic states, 2 runs (80 to 96 atoms): 185 to 384 s each on 16 vCPUs (AMD EPYC, Intel Xeon).", "optB88-vdW single point on a slab in our DFT code, with a search for lower electronic states, 2 runs (80 to 96 atoms): 68 to 101 s each on 16 vCPUs (AMD EPYC).", "RPBE single point on a slab in our DFT code, with a search for lower electronic states, 2 runs (80 to 96 atoms): 60 to 69 s each on 16 vCPUs (AMD EPYC).", "searches for saddles and their ends with a learned potential, and not DFT (96 atoms): 36 s on one shared H100.", "rev-vdW-DF2 relaxation of a held top in our DFT code, with the learned potential PET-MAD choosing the steps (96 atoms): 126 s on 16 vCPUs (AMD EPYC).", "rev-vdW-DF2 force constants of an adsorbate by finite differences in our DFT code, 3 runs (96 atoms): 760 to 1,895 s each on 16 vCPUs (Intel Xeon)."]}